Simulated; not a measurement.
{"formula": "Pt3Cu3Zn2", "space_group": "Pmmm", "property": "orbital make-up of the electronic states", "method": {"name": "r²SCAN, with Löwdin's projections of the states", "program": "our DFT code", "known_error": "In our tests on 61 crystals, our DFT code and VASP agreed within 0.05 eV on a centre and 1 point on a share nine times in ten, but another choice of orbitals often changes a share by 10 to 60% of itself, and typically moves a centre by 0.1 eV, or by 0.3 for an early metal's d and 0.7 for a metal's p."}, "notes": ["Our DFT code projects the states on free atoms' orbitals, made orthogonal by Löwdin's method, and our own script averages over energy, so counts and shares are approximate.", "A shell's centre is the mean energy of the middle 80% of its filled states, over all its element's atoms, and its marks are the means around their 10% and 90% points. Its count includes its share of the bonds, so a formally empty shell has one too.", "In our tests against measurement (in arXiv:1505.05245 and arXiv:2007.11150), r²SCAN put the d states of Zn and Cd 1.6 to 3.2 eV too high.", "Energies are from the Fermi level, and states are counted down to −12 eV, or −17 for Zn 3d. A shell may have gaps between its marks, so its centre is a mean and needn't be a level. Weight in a distant band can pull a mark far out, and the centre too.", "Densities of states are of both spins, and are converged to about 5%, except beside narrow peaks and in dips. Those at the Fermi level are averaged over about 0.1 eV, so beside a steep edge they take in its tail.", "These states are calculated without spin–orbit coupling, which would split Pt 5d."], "caution": "Some of these results are doubtful; see the notes after them.", "values": {"filled_shells": {"Pt 5d": {"electrons_per_atom": 9.3, "centre_eV": -3.22, "lower_mark_eV": -5.8, "upper_mark_eV": -1.1}, "Cu 3d": {"electrons_per_atom": 9.8, "centre_eV": -2.63, "lower_mark_eV": -4.3, "upper_mark_eV": -1.4}, "Zn 3d": {"electrons_per_atom": 10.0, "centre_eV": -7.29, "lower_mark_eV": -7.6, "upper_mark_eV": -6.2}}, "states_at_the_fermi_level_per_eV_per_atom": 0.26, "mean_states_per_eV_per_atom_in_ranges_from_the_fermi_level": {"−1.5 to 0 eV": 0.81, "−0.3 to 0 eV": 0.3, "0 to 0.3 eV": 0.23, "0 to 1.5 eV": 0.23}, "shares_at_the_fermi_level_percent": {"Pt 5d": 35, "Cu 3d": 13, "Zn 3d": 1, "the rest": 51}, "states_at_the_fermi_level_per_eV_per_atom_of_its_element": {"Pt 5d": 0.25, "Cu 3d": 0.09, "Zn 3d": 0.011}}, "structure": {"cell": {"a": 3.846, "b": 3.923, "c": 7.107}, "sites": [["Pt", "1a", 0, 0, 0], ["Pt", "1c", 0, 0, 0.5], ["Pt", "1f", 0.5, 0.5, 0], ["Cu", "1h", 0.5, 0.5, 0.5], ["Cu", "2r", 0, 0.5, 0.2556], ["Zn", "2s", 0.5, 0, 0.2516]], "relaxed_in": "r²SCAN", "starting_structure": "a calculated one from the Alexandria database"}, "ground_state": {"method": "r²SCAN", "program": "our DFT code", "energy_above_hull_meV_per_atom": 27, "magnetic_order": "none"}, "notes_on_the_results": {"notes": ["Within 1.5 eV of the Fermi level the density of states, per eV and atom and averaged over about 0.1 eV, is highest (1.42) at the lower end of that range. Within 1.5 eV of the Fermi level it is lowest (0.21) at +0.35 eV.", "The rest of the states lies in shells that aren't named, such as most elements' outer s, or in no orbital, as between the atoms. At the Fermi level it is so large that the named shells are a poor description. Most metals' empty p shells aren't projected on, so their neighbours' counts and shares take in part of that weight."]}, "run_times": {"this_property": ["Our DFT code, r²SCAN single point with density of states (8 atoms, 405 k-points, 2,890-point k-mesh for the density of states): 23 s on 16 vCPUs (AMD EPYC)."]}}